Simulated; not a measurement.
{"step": "Ru(dmbd)(CO)3* → Ru(CH3C(CH2)C(CH2)CH2)(CO)3* + H*", "covered_by": "Al*, 24 in the cell, or 14.9 a nm²", "abbreviations": {"dmbd": "2,3-dimethylbutadiene, C6H10"}, "face": "RuAl(100)", "about": "Part of a network of reactions for the thermal atomic layer deposition of RuAl on itself. The slab was cut from the crystal at rev-vdW-DF2's lattice (a = 2.993 Å), and is 8.8 Å thick, with its lowest 57% of atoms held and Al outermost. In rev-vdW-DF2 it had the lowest surface energy of 8 endings of 5 low-index faces that aren't polar, each in its smallest cell, at chemical potentials midway between those of the film's equilibria with its two neighbouring solids. In rev-vdW-DF2's tests of this slab with Cl, CO and an adatom, a finer k-mesh than the energies' moved an energy of adsorption by up to 0.02 eV (0.9%), a wider cell (where the site was the same) by 0.02 eV (0.9%), and more held layers by 0.02 eV (1.2%), where the percentages are of those energies' mean size.", "method": "Plane-wave PAW DFT in our DFT code. rev-vdW-DF2 made the structures and vibrations, from starts that learned potentials proposed, and r²SCAN+rVV10, optB88-vdW and RPBE are single points on those structures. optB88-vdW is close kin to rev-vdW-DF2, so their agreement shows little. RPBE has no dispersion, so it binds large fragments too weakly, to the slab and to each other. A star marks what is adsorbed. Energies are electronic, with no zero-point energy unless they say so. PET-MAD ran with D3 dispersion. The slab is Al72Ru54, with its lowest 72 atoms held, in a cell of 1.61 nm² by 30 Å, with a dipole correction. Its k-mesh is 2×2 shifted for structures and 3×3 for energies, which are extrapolated from a Gaussian smearing of 0.2 eV. Each energy had a search for lower electronic states. rev-vdW-DF2's also tested for a magnet, and the other methods have spin only where it found one. In a bond or a structure the slab's atoms are marked (s) and the layer's (l), and z is from the slab's highest atom under the layer alone. Atoms count as bonded within 1.22 times the sum of their covalent radii plus 0.1 Å, and hollows of different stacking aren't told apart. Wavenumbers are with the slab held still, so by the reduced mass the stretch of a bond to one of its atoms is too low, by up to about half where that atom is much the lighter. The layer is held still too, so the stretch of a heavy atom's bond to one of its light atoms can be several times too low. The layer serves as the surface. Its atoms stay near their places in the lowest arrangement found in which all touch the slab, and none of the slab's moves by over about 1.8 Å. Each energy is taken against that layer alone. Whatever the equation names is added to the whole layer. Whether such a layer would form, or last at a process's temperature, isn't tested here. Each reactant and product is at its lowest found, in a cell of its own with the whole layer.", "the_layer_alone_in_rev-vdW-DF2": {"copies_by_their_bonds": {"Al to 4 Al and 1 Ru": 12, "Al to 4 Al": 6, "no bond to the slab": 6}, "contacts_of_bonding_length_between_copies": {"Al–Al": 60}}, "search": "The learned potential PET-MAD began 18 scans and 40 guesses with the bonds half made, and refined the lowest. Another search began from a low pose of Ru(dmbd)(CO)3* that DFT had relaxed, and DFT also tried pulling that apart. DFT tried only the lowest few paths, and a lower one may exist. Moves between sites are taken to be faster than the step.", "known_errors": ["Against 15 barriers of small molecules on Ru, Rh, Ir and NiAl, derived from measurements (three are those of functionals that match molecular beams, one of them RPBE), the mean absolute error was 0.41 eV (46% of the mean size) in rev-vdW-DF2, 0.50 (55%) in r²SCAN+rVV10, 0.35 (39%) in optB88-vdW and 0.16 (18%) in RPBE. On average rev-vdW-DF2 put the 7 from the gas 0.56 eV (77%) too low, the 5 splittings on the surface 0.29 eV (31%) too low and the 3 recombinations 0.28 eV (22%) too high. In rev-vdW-DF2, 29 differences between them of over 0.2 eV (0.87 on average) were 58% off, and 86% had the right sign. So rev-vdW-DF2 missed our pass mark (0.2 eV and 25%, with differences under 50% off and 85% right in sign). RPBE met it. Trends between faces are barely tested. No measured case had a halogen, a precursor or a large ligand, or was on Mo or a silicide.", "In all 26 whole reactions that were checked against tabulated enthalpies (of metal halides, carbonyls and RuO₄), all four methods put the way from the gaseous precursor to the film too far uphill, by a mean 1.6 to 1.9 eV a molecule (47% to 57% of the mean size). Their spread doesn't show this error, and how it's shared among the steps is unknown.", "That check is of clean faces. Among spectators only two values were checked, water's binding among O on Ru and CO's barrier to burning among O on Rh (with 0.44 of a layer, against the measured 0.5), and the mean absolute error was 0.18 eV (20% of the mean size) in rev-vdW-DF2, 0.33 (37%) in r²SCAN+rVV10, 0.18 (21%) in optB88-vdW and 0.27 (30%) in RPBE. These are too few for a pass.", "A lower arrangement may exist. A fragment that is no step's reactant has seldom had such a start.", "Of 161 random states and tops on covered faces, a search twice as long from another seed found one lower by over 0.1 eV for 29 (18%), by 1.12 eV at most, and only a higher one for 25. It found one for 1 of the 2 that had none.", "In 14 random cases with no spin in the narrower cells, VASP's r²SCAN+rVV10 gave the saddles' heights over their two ends within 0.008 eV of this program's on average (1.0% of their mean size), and 0.04 eV at worst."], "outcome": "The top is a saddle that was converged on DFT's forces, with a negative curvature along its mode. DFT relaxations from its two sides gave the structures before and after it. Those could stop at 0.05 eV/Å, so either may be a shelf and no true minimum. It's the highest point of a path of several stages, not all of which DFT followed.", "top_above_the_reactants_eV": {"covered": {"rev-vdW-DF2": 1.45, "r²SCAN+rVV10": 1.49, "optB88-vdW": 1.54, "RPBE": 1.41, "range": "0.13 eV, 9% of their mean size (0.09 eV without RPBE)"}, "clean": {"rev-vdW-DF2": 0.89, "r²SCAN+rVV10": 0.91, "optB88-vdW": 0.95, "RPBE": 1.11}}, "top_above_the_free_molecule_eV": {"covered": {"rev-vdW-DF2": -0.66, "r²SCAN+rVV10": -1.02, "optB88-vdW": -0.89, "RPBE": 2.19, "range": "3.21 eV, 270% of their mean size (0.36 eV without RPBE)", "signs": "differ, but only by RPBE's"}, "clean": {"rev-vdW-DF2": -0.51, "r²SCAN+rVV10": -0.47, "optB88-vdW": -0.64, "RPBE": 1.25}}, "rise_of_the_top_from_the_clean_face_eV": {"rev-vdW-DF2": -0.16, "r²SCAN+rVV10": -0.55, "optB88-vdW": -0.24, "RPBE": 0.95, "range": "1.50 eV, 316% of their mean size (0.39 eV without RPBE)", "signs": "differ, but only by RPBE's"}, "rates": {"about": "By transition-state theory, at kT/h over the highest in free energy of the top and the two sides, with no tunnelling, diffusion or count of equivalent paths. Where two fragments meet, a constant is per site, and is to be multiplied by both coverages. The adsorbate's atoms vibrate harmonically on a rigid slab, with imaginary modes and those under 50 cm⁻¹ raised to that, which understates the entropy of what is loosely bound. They leave out the layer's own vibrations and the entropy of its arrangements. The products apart have no energy here, so no rise to them is counted.", "°C": [200, 300, 400], "forward": {"rev-vdW-DF2_zero_point_change_to_the_top_eV": -0.17, "rev-vdW-DF2_prefactor_over_the_top_at_300_°C_per_s": "2.6e+12", "log10_rate_constant_per_s": {"rev-vdW-DF2": [-1.3, 1.1, 2.8], "r²SCAN+rVV10": [-1.7, 0.8, 2.6], "optB88-vdW": [-2.2, 0.4, 2.2], "RPBE": [-0.9, 1.5, 3.2], "range": [1.3, 1.1, 1.0], "range_without_RPBE": [0.9, 0.7, 0.6]}}, "from_the_gas": {"about": "Of an ideal gas that is trapped at every collision, and then either leaves or takes this step, on 15 sites a nm².", "collisions_per_site_and_s_at_10_Pa": [4900.0, 4500.0, 4100.0], "log10_chance_per_collision": {"rev-vdW-DF2": [-0.2, -1.2, -2.3], "r²SCAN+rVV10": [0.0, 0.0, -0.1], "optB88-vdW": [0.0, -0.1, -0.7], "RPBE": [-30.1, -26.3, -23.6], "range": [30.1, 26.3, 23.5], "range_without_RPBE": [0.2, 1.2, 2.2]}}}, "in_rev-vdW-DF2": {"apart": {"Ru(dmbd)(CO)3*": "Ru to 3 Al; C to 1 Al (×2); C to 4 Al; O to 2 Al (×2); C to 3 Al"}, "along_the_path": {"before": {"eV_against_the_top_on_the_structures_mesh": -0.74, "parting_C6–H9_Å": 1.11, "bonded": "Ru to 3 Al; C to 1 Al; C to 3 Al; O to 2 Al (×2); C to 4 Al"}, "top": {"eV_against_the_top_on_the_structures_mesh": 0.0, "parting_C6–H9_Å": 1.69, "bonded": "Ru to 3 Al; C to 1 Al; H to 1 Al; C to 3 Al; O to 2 Al (×2); C to 4 Al"}, "after": {"eV_against_the_top_on_the_structures_mesh": -0.26, "parting_C6–H9_Å": 3.03, "bonded": "Ru to 3 Al; C to 1 Al; H to 1 Al; C to 3 Al; O to 2 Al (×2); C to 4 Al"}}, "at_the_top": {"bonds_to_the_slab_Å": {"Ru1–Al(l)": [2.41, 2.54, 2.88], "C2–Al(l)": [2.06], "H9–Al(l)": [1.72], "C20–Al(l)": [2.01, 2.07], "C20–Al(s)": [2.3], "O21–Al(l)": [1.85, 1.9], "C22–Al(l)": [2.01, 2.16, 2.5], "C22–Al(s)": [2.15], "O23–Al(l)": [1.84, 1.88]}, "own_bonds_Å": {"C2–C5": 1.47, "C5–C6": 1.39, "Ru1–C10": 2.51, "C5–C10": 1.46, "Ru1–C11": 2.23, "C10–C11": 1.41, "C10–C14": 1.51, "Ru1–C18": 1.87, "C18–O19": 1.17, "Ru1–C20": 2.26, "C20–O21": 1.49, "Ru1–C22": 2.18, "C22–O23": 1.52}, "bader_charge_e": -7.35, "bader_charges_e": {"Ru1": -0.29, "C2": -0.56, "C5": 0.01, "C6": -0.05, "C10": -0.05, "C11": -0.15, "C14": 0.04, "C18": 0.78, "O19": -1.14, "C20": -1.4, "O21": -1.43, "C22": -1.39, "O23": -1.4}, "work_function_eV": {"the_layer_alone": 4.27, "with_it": 4.05}, "wavenumbers_cm-1": "729i 58 66 74 102 110 143 169 176 197 237 249 266 303 312 329 341 359 371 408 411 419 450 458 466 483 501 501 504 520 533 590 601 638 665 714 732 756 801 851 899 903 923 955 978 986 1017 1038 1168 1257 1307 1330 1364 1383 1416 1432 1448 1466 1527 1890 2932 2946 3007 3011 3016 3045 3055 3089 3138", "structure_Å": "Ru1 0.00 0.00 3.71; C2 -0.40 3.30 5.21; H3 -1.12 4.13 5.33; H4 0.62 3.68 5.41; C5 -0.76 2.11 5.97; C6 -2.09 1.95 6.36; H7 -2.74 2.82 6.42; H8 -2.42 1.07 6.91; H9 -2.83 1.48 4.91; C10 0.16 0.98 6.01; C11 1.33 0.95 5.22; H12 2.11 0.21 5.47; H13 1.73 1.86 4.76; C14 0.05 -0.02 7.14; H15 0.44 0.46 8.05; H16 0.66 -0.91 6.94; H17 -0.97 -0.35 7.35; C18 -1.11 -1.10 4.74; O19 -1.67 -1.92 5.35; C20 1.68 0.32 2.23; O21 2.76 1.29 2.58; C22 -0.44 -1.35 2.05; O23 0.47 -2.46 2.53; Al(l) -0.33 2.81 3.21; Al(l) -0.18 0.69 1.40; Al(l) -2.40 0.77 3.41; Al(s) 1.92 0.54 -0.05; Al(l) 2.04 -1.64 1.90; Al(l) 2.04 2.87 1.81; Al(l) 4.27 0.68 1.70; Al(s) -0.23 -1.48 -0.09; Al(l) -2.41 -1.63 1.73; Al(l) -0.23 -3.92 1.67"}}, "notes": ["Ru(dmbd)(CO)3* is bound differently on the clean face (Ru to 1 Al; C to 1 Al; O to 1 Al (×2)), so the two faces' values are of unlike states.", "In RPBE the reactant lies above the free molecule at this structure, so barriers and rates from that state mean little there."], "doubts": ["Some of these results are doubtful; see the notes after them."], "notes_on_the_results": {"doubts": ["Ru(dmbd)(CO)3* moves an atom of the slab or the layer by 0.91 Å, so it doesn't simply lie on the face as that was cut.", "In rev-vdW-DF2 2 of 5 starts of Ru(dmbd)(CO)3* didn't stay as they were. The lowest of those moved an atom of the surface by 2.6 Å, 0.40 eV below the given state, which may be short-lived.", "The layer itself may not last. In rev-vdW-DF2 a structure of it in which a copy rose out of contact with the slab lay 0.27 eV lower, and was set aside."]}, "run_times": ["a search for a fragment's layers with the learned potential PET-MAD (162 atoms): 1,801 s on 16 vCPUs (AMD EPYC).", "anneals by molecular dynamics, and relaxations with a learned potential, and not DFT (150 atoms): 136 s on one shared H100.", "relaxations with a learned potential, and not DFT (150 atoms): 1 s on one shared H100.", "rev-vdW-DF2 relaxation of a slab in our DFT code, 4 runs (150 atoms): 68 to 233 s each on 16 vCPUs (AMD EPYC, Intel Xeon).", "rev-vdW-DF2 single point on a slab in our DFT code, with a search for lower electronic states, 4 runs (150 to 173 atoms): 82 to 552 s each on 16 vCPUs (AMD EPYC, Intel Xeon).", "a search for a fragment's poses with the learned potential PET-MAD (173 atoms): 3,281 s on 16 vCPUs (Intel Xeon).", "a search for a step's saddles with the learned potential PET-MAD, 2 runs (173 atoms): 2,267 to 3,251 s each on 16 vCPUs (Intel Xeon).", "rev-vdW-DF2 search for a saddle and its ends in our DFT code, with the learned potential PET-MAD choosing the steps, 3 runs (173 atoms): 1,413 to 2,797 s each on 16 vCPUs (AMD EPYC, Intel Xeon).", "r²SCAN+rVV10 single point on a slab in our DFT code, with a search for lower electronic states, 2 runs (150 to 173 atoms): 362 to 655 s each on 16 vCPUs (AMD EPYC, Intel Xeon).", "optB88-vdW single point on a slab in our DFT code, with a search for lower electronic states, 2 runs (150 to 173 atoms): 132 to 160 s each on 16 vCPUs (AMD EPYC).", "RPBE single point on a slab in our DFT code, with a search for lower electronic states, 2 runs (150 to 173 atoms): 90 to 153 s each on 16 vCPUs (Intel Xeon).", "rev-vdW-DF2 force constants of an adsorbate by finite differences in our DFT code, 4 runs (173 atoms): 974 to 1,732 s each on 16 vCPUs (AMD EPYC)."]}